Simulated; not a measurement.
{"title": "SiHCl* → Si* + HCl(g), bridging neighbouring atoms of two dimers in one row (Si and Si) on Si(001)-2×1", "sort": "elimination from an adsorbed fragment", "process": "epitaxy on Si from the vapour, or its doping, pretreatment or contamination", "equation": "SiHCl* → Si* + HCl(g)", "surface": "Si(001)-2×1: rows of dimers, eight to a cell. It is clean but for the reacting site. The site is neighbouring atoms of two dimers in one row (Si and Si), which the group bridges. In the equation, * marks a group on the surface.", "series": [{"series": "elimination from an adsorbed fragment, as the reaction changes (crystal: Si; face: (001)-2×1; cover of the other sites: none; bridging neighbouring atoms of two dimers in one row (Si and Si))", "what_changes": "the reaction", "here": "SiHCl* → Si* + HCl(g)"}, {"series": "elimination from an adsorbed fragment, as the site changes (reaction: SiHCl* → Si* + HCl(g); crystal: Si; face: (001)-2×1; cover of the other sites: none)", "what_changes": "the site", "here": "bridging neighbouring atoms of two dimers in one row (Si and Si)"}, {"series": "elimination from an adsorbed fragment, as the crystal changes (reaction: SiHCl* → Si* + HCl(g); face: (001)-2×1; cover of the other sites: none; site: neighbouring atoms of two dimers in one row, bridged)", "what_changes": "the crystal", "here": "Si, bridging neighbouring atoms of two dimers in one row (Si and Si)"}, {"series": "elimination from an adsorbed fragment, as the cover of the other sites changes (reaction: SiHCl* → Si* + HCl(g); crystal: Si; face: (001)-2×1; bridging neighbouring atoms of two dimers in one row (Si and Si))", "what_changes": "the cover of the other sites", "here": "none"}, {"series": "elimination from an adsorbed fragment, as the top layers change (reaction: SiHCl* → Si* + HCl(g); crystal: Si; face: (001)-2×1; cover of the other sites: none; site: neighbouring atoms of two dimers in one row, bridged)", "what_changes": "the top layers", "here": "the crystal's own, bridging neighbouring atoms of two dimers in one row (Si and Si)"}], "method": {"slab": "The slab has 7 atomic layers, and was built at the bulk's r²SCAN+rVV10 lattice constants. Its lowest two layers are held, as is the underside's ending of H. The top's reconstruction and cover were chosen, and weren't tested against others. For this record DFT relaxed all but the 64 held atoms of the slab's 147 (Si₁₁₃H₃₃Cl), in a periodic cell of 15.37 by 15.37 Å at 90° (2.36 nm²) that is 25 Å high.", "dft": "Plane-wave PAW DFT in our DFT code, with a cutoff of 510 eV (around which the plane waves fade out), the single k-point (0.25, 0.25), Gaussian smearing of 0.02 eV and a dipole correction. Each gas is one molecule in a box, at the same cutoff. Structures were converged on r²SCAN+rVV10's own forces, to 0.03 eV/Å unless a doubt says otherwise, by our optimiser, in which a learned potential only chooses the next point. Each energy is then a single point with a search for lower electronic states, magnetic ones included. The values in HSE06-D3(BJ), rev-vdW-DF2 and RPBE are such single points on r²SCAN+rVV10's structures, and not those methods' own minima or saddles. RPBE has no dispersion term, so can put a state that dispersion binds, as it does a large adsorbed molecule, far too high.", "search": "Paths were searched with the potential PET-MAD (PET-MAD-S 1.6, learned from r²SCAN without spin), with D3(BJ) added. From 1 choice of reacting atoms it relaxed 101 poses with the bonds half made, tried to climb from 11 of them to saddles, and drove the bonds from 10 other starts, and found 11 paths, repeats included. One of the lowest paths was then tried in DFT. Each saddle has a negative curvature in DFT, and was followed down on both sides. A lower path, or another reaction altogether, may exist.", "zero_point_terms": "They are harmonic, from the vibrations of 5 atoms at and around the reacting bonds, with all the others held. Each is for r²SCAN+rVV10's own states, and needn't suit a method whose value is between others. "}, "known_errors": ["This sort of step hasn't been checked against measurements. Where 17 of our saddles' energies from the gas were set against experiments, mostly for small molecules on silicon and metals, r²SCAN+rVV10 was off by 0.38 eV on average (70% of their mean size), and too low in 16. On the same structures the error was 0.30 eV (55%) in rev-vdW-DF2, 0.28 eV (51%) in RPBE.", "In 94 random steps of this kind, a second search with two to four times the tries found a path more than 0.1 eV lower, or one with no barrier, in 6, where barriers averaged 1.0 eV. Six slower ones hadn't ended, and neither search can find a mechanism that wasn't among its routes.", "On our structures, mostly of non-metals, VASP's single points repeated 133 of r²SCAN+rVV10's barriers to 0.008 eV on average (1% of their mean size), and 159 reaction energies to 0.012 eV (1%). A finer k-mesh moved such values by under 0.01 eV on average (under 1%), and by 0.17 eV at most.", "Energies are electronic ones, extrapolated to no smearing, with no zero-point, thermal or entropy terms and no spin–orbit coupling. They hold for this slab and coverage, and the slab's size wasn't varied for this case."], "doubts": ["Some of these results are doubtful; see the notes after them."], "reacting_bonds": {"site_and_mechanism": "the group's Cl leaves with one of its own H atoms", "bonds_to_form": ["Cl146–H147"], "bonds_to_break": ["Si145–Cl146", "Si145–H147"]}, "outcome": "One saddle was found on the path. After that the atoms had to be dragged into the product's bonding, and fell out of it when they were let go, so the path's end is no minimum. The path's end lies 0.95 eV above the saddle, so the whole step needs more than its barrier. The path's largest rise is from intermediate 1 to the products apart.", "values": [{"quantity": "barrier, for a part of the step", "definition": "The energy of the saddle less that of the surface before the step.", "eV": {"r²SCAN+rVV10": 1.06, "HSE06-D3(BJ)": 1.16, "rev-vdW-DF2": 0.89, "RPBE": 1.04}, "agreement": "The slab's 3 methods with dispersion span 0.27 eV, or 25% of r²SCAN+rVV10's value.", "zero_point_term_to_add_eV": {"r²SCAN+rVV10": -0.04}}, {"quantity": "largest rise", "definition": "Each method's own largest rise from one state to a later one, between the reactants and the products, among the states that it calculated. In r²SCAN+rVV10 it's from intermediate 1 to the products apart.", "eV": {"r²SCAN+rVV10": 2.22, "HSE06-D3(BJ)": 2.11, "rev-vdW-DF2": 2.04, "RPBE": 1.64}, "agreement": "The slab's 3 methods with dispersion span 0.18 eV, or 8% of r²SCAN+rVV10's value.", "zero_point_term_to_add_eV": {"r²SCAN+rVV10": -0.05}}, {"quantity": "reaction energy", "definition": "The energy of the products apart less that of the surface before the step. It's negative where the step releases energy. The surface after was relaxed from this path's end, and may not be in its lowest form.", "eV": {"r²SCAN+rVV10": 2.11, "HSE06-D3(BJ)": 2.11, "rev-vdW-DF2": 1.93, "RPBE": 1.62}, "agreement": "The slab's 3 methods with dispersion agree on the sign, and span 0.18 eV, or 9% of r²SCAN+rVV10's value. RPBE, without dispersion, has the same sign as r²SCAN+rVV10.", "zero_point_term_to_add_eV": {"r²SCAN+rVV10": -0.08}}], "notes": ["Where two minima follow each other on the path, the saddle between them wasn't located. They can differ in conformation or in bonding.", "No rate is given, since the barrier or the vibrations that were calculated don't support one.", "HSE06-D3(BJ)'s values are less sure, since the program warned of the surface before the step, the saddle, intermediate 1 and the surface after the step (dispersion reference change)."], "states": {"about": "All of these are r²SCAN+rVV10's, unless a key names another method. An atom's number is its place in the cell, and a bonded neighbour is any atom within about 1.3 times the sum of the covalent radii, which at a saddle can be a mere contact. Energies count from the surface before the step, with any arriving gas far away. An imaginary wavenumber is from DFT's curvature along a direction that the optimiser's model gave, so its size is a lower limit. Stiff vibrations are the harmonic ones above 1300 cm⁻¹, of the atoms around the reacting bonds alone. Bader's charges are left out where their basins were doubtful, and on a slab with covalent bonds between like atoms, where their signs can mislead. Löwdin's are on another scale, and are too positive by the electrons that their orbitals miss, as their mean shows. Atoms' moments are Hirshfeld's. A slab's gap and edges are those of the whole thin slab at its k-points, surface states and underside included, so they aren't the material's own. Those points omit Γ, so they can overstate even the slab's gap, and serve only to compare states. Where a molecule has no bound empty level, its LUMO is a state of its box. The dipole is the whole cell's, and is positive where its positive end is on top.", "in_order": [{"state": "the surface before the step", "is": "a minimum", "energy_eV": 0.0, "lengths_Å": {"Cl146–H147": 2.86, "Si145–Cl146": 2.07, "Si145–H147": 1.49}, "stiff_vibrations_per_cm": [2164], "bonded_neighbours_Å": {"Si145": "H147 1.49, Cl146 2.07, Si11 2.41, Si15 2.42", "Cl146": "Si145 2.07", "H147": "Si145 1.49"}, "loewdin_charges_e": {"Si145": 0.56, "Cl146": -0.23, "H147": -0.06, "mean of all atoms": 0.04}, "moments_muB": {"cell": 0.0, "Si12": 0.56, "Si16": -0.55}, "gap_eV": {"r²SCAN+rVV10": 0.56, "HSE06-D3(BJ)": 0.91}, "band_edges_from_the_vacuum_eV": {"r²SCAN+rVV10": {"highest_filled": -5.19, "lowest_empty": -4.63}, "HSE06-D3(BJ)": {"highest_filled": -5.34, "lowest_empty": -4.43}}, "dipole_e_Å": -0.21}, {"state": "the path's start", "is": "a minimum", "energy_eV": 0.0, "lengths_Å": {"Cl146–H147": 2.86, "Si145–Cl146": 2.07, "Si145–H147": 1.49}}, {"state": "the saddle", "is": "a saddle", "energy_eV": 1.06, "lengths_Å": {"Cl146–H147": 2.79, "Si145–Cl146": 2.65, "Si145–H147": 1.49}, "angles_deg": {"Si145–Cl146–H147": 32, "Si145–H147–Cl146": 69}, "imaginary_wavenumber_per_cm": 178, "stiff_vibrations_per_cm": [2138], "bonded_neighbours_Å": {"Si145": "H147 1.49, Si11 2.35, Si15 2.45, Cl146 2.65", "Cl146": "Si10 2.37, Si145 2.65", "H147": "Si145 1.49"}, "loewdin_charges_e": {"Si145": 0.49, "Cl146": -0.23, "H147": -0.03, "mean of all atoms": 0.04}, "moments_muB": {"cell": 0.0, "Si16": -0.57, "Si12": 0.57}, "gap_eV": {"r²SCAN+rVV10": 0.48, "HSE06-D3(BJ)": 0.83}, "dipole_e_Å": -0.13, "other_bonds_since_the_reactants": "Si10–Cl146 formed"}, {"state": "intermediate 1", "is": "a minimum", "energy_eV": -0.1, "lengths_Å": {"Cl146–H147": 3.01, "Si145–Cl146": 4.19, "Si145–H147": 1.5}, "stiff_vibrations_per_cm": [2135], "bonded_neighbours_Å": {"Si145": "H147 1.50, Si11 2.34, Si15 2.35, Si27 2.51", "Cl146": "Si10 2.10", "H147": "Si145 1.50"}, "loewdin_charges_e": {"Si145": 0.24, "Cl146": -0.26, "H147": -0.03, "mean of all atoms": 0.04}, "moments_muB": {"cell": 0.0, "Si16": -0.54, "Si12": 0.54}, "gap_eV": {"r²SCAN+rVV10": 0.41, "HSE06-D3(BJ)": 0.72}, "dipole_e_Å": -0.32, "other_bonds_since_the_reactants": "Si10–Cl146 and Si27–Si145 formed"}, {"state": "the path's end", "is": "no minimum, but the point to which the atoms were dragged", "energy_eV": 2.0, "lengths_Å": {"Cl146–H147": 1.28, "Si145–Cl146": 4.29, "Si145–H147": 3.45}, "other_bonds_since_the_reactants": "Si27–Si145 formed"}, {"state": "the surface after the step", "is": "a minimum", "bonded_neighbours_Å": {"Si145": "Si11 2.36, Si15 2.37, Si27 2.42"}, "loewdin_charges_e": {"Si145": 0.0, "mean of all atoms": 0.04}, "moments_muB": {"cell": 0.0, "Si16": -0.55, "Si12": 0.54}, "gap_eV": {"r²SCAN+rVV10": 0.57, "HSE06-D3(BJ)": 0.92}, "band_edges_from_the_vacuum_eV": {"r²SCAN+rVV10": {"highest_filled": -5.22, "lowest_empty": -4.65}, "HSE06-D3(BJ)": {"highest_filled": -5.36, "lowest_empty": -4.44}}, "dipole_e_Å": -0.24, "other_bonds_since_the_reactants": "Si27–Si145 formed"}, {"state": "the leaving gas", "is": "a molecule of HCl", "lengths_Å": {"Cl146–H147": 1.28}, "stiff_vibrations_per_cm": [2969], "bonded_neighbours_Å": {"Cl146": "H147 1.28", "H147": "Cl146 1.28"}, "loewdin_charges_e": {"Cl146": -0.19, "H147": 0.28, "mean of all atoms": 0.05}, "homo_lumo_gap_eV": {"r²SCAN+rVV10": 7.77, "HSE06-D3(BJ)": 8.29}}]}, "structures": {"about": "Positions in Å of the reacting groups and the atoms that hold them, with the vacuum along +z. The slab is periodic in its plane, so two bonded atoms may be printed a cell apart. The minima and saddles are r²SCAN+rVV10's.", "the path's start": "Si10 2.87 7.70 14.54; Si11 8.46 7.91 14.98; Si15 8.37 11.34 14.99; Si27 7.85 9.62 13.48; Si145 7.83 9.59 16.58; Cl146 5.78 9.49 16.89; H147 8.45 9.60 17.93", "the saddle": "Si10 3.29 7.80 14.79; Si11 8.40 7.81 14.88; Si15 8.20 11.27 14.95; Si27 7.82 9.57 13.40; Si145 7.42 9.39 16.32; Cl146 5.04 8.23 16.33; H147 7.12 9.39 17.78", "the surface after the step": "Si10 2.88 7.69 14.53; Si11 8.52 7.86 15.02; Si15 8.45 11.39 15.01; Si27 7.72 9.62 13.55; Si145 7.18 9.60 15.90"}, "notes_on_the_results": {"doubts": ["A further relaxation, which began with an unpaired electron on each lone dangling bond, lowered the surface before the step by 0.28 eV in r²SCAN+rVV10, and the values use that form. The way to it wasn't calculated, and any other state with two such bonds may be too high by about as much."]}, "run_times": ["relaxations with the learned potential PET-MAD and D3(BJ) (147 atoms): 49 s on 8 vCPUs (AMD EPYC).", "r²SCAN+rVV10 relaxation in our DFT code, with the learned potential PET-MAD choosing the steps, 8 runs (145 to 149 atoms): 59 to 523 s each on 16 vCPUs (AMD EPYC, Intel Xeon).", "r²SCAN+rVV10 single point in our DFT code, with a search for lower electronic states, 11 runs (145 to 147 atoms): 284 to 887 s each on 16 vCPUs (AMD EPYC, Intel Xeon).", "search for the step's paths with the learned potential PET-MAD and D3(BJ) (147 atoms): 2,658 s on 16 vCPUs (AMD EPYC).", "r²SCAN+rVV10 search for saddles and their ends in our DFT code, with the learned potential PET-MAD choosing the steps (147 atoms): 5,995 s on 16 vCPUs (AMD EPYC).", "r²SCAN+rVV10 relaxation of a molecule in our DFT code, with the learned potential PET-MAD choosing the steps (2 atoms): 25 s on 8 vCPUs (AMD EPYC).", "r²SCAN+rVV10 single point of a molecule in our DFT code, with a search for lower electronic states (2 atoms): 24 s on 8 vCPUs (AMD EPYC).", "rev-vdW-DF2 single point of a molecule in our DFT code, with a search for lower electronic states (2 atoms): 18 s on 8 vCPUs (Intel Xeon).", "RPBE single point of a molecule in our DFT code, with a search for lower electronic states (2 atoms): 11 s on 8 vCPUs (Intel Xeon).", "HSE06-D3(BJ) single point of a molecule in our DFT code, with a search for lower electronic states (2 atoms): 15 s on 8 vCPUs (Intel Xeon).", "rev-vdW-DF2 single point in our DFT code, with a search for lower electronic states (147 atoms): 206 s on 16 vCPUs (Intel Xeon).", "RPBE single point in our DFT code, with a search for lower electronic states (147 atoms): 153 s on 16 vCPUs (Intel Xeon).", "HSE06-D3(BJ) single point in our DFT code, with a search for lower electronic states (147 atoms): 831 s on 16 vCPUs (AMD EPYC).", "rev-vdW-DF2 single points on 3 structures in our DFT code, with a search for lower electronic states (147 atoms): 986 s on 16 vCPUs (Intel Xeon).", "RPBE single points on 3 structures in our DFT code, with a search for lower electronic states (147 atoms): 324 s on 16 vCPUs (AMD EPYC).", "HSE06-D3(BJ) single points on 3 structures in our DFT code, with a search for lower electronic states (147 atoms): 3,982 s on 16 vCPUs (Intel Xeon).", "r²SCAN+rVV10 force constants by finite differences in our DFT code, 4 runs (145 to 147 atoms): 1,029 to 1,996 s each on 16 vCPUs (AMD EPYC).", "r²SCAN+rVV10 force constants by finite differences in our DFT code (2 atoms): 38 s on 8 vCPUs (Intel Xeon)."]}